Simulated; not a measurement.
{"formula": "KMnAs", "space_group": "P4/nmm", "property": "refractive index and optical absorption", "method": {"name": "r²SCAN+rVV10 by independent particles, moved to HSE06's gap, without excitons, local fields, phonons or spin–orbit coupling", "program": "dft", "known_error": "We have no test on magnets, and in our tests on 54 other crystals with direct gaps over 1.2 eV, it missed the refractive index measured below the gap by 3% on average."}, "notes": ["In a magnet one shift for all transitions is crude, and those within an ion's own shell, which colour many such crystals, are missing.", "The onsets share the error of HSE06's gap. We have no test on such magnets, and in our tests on 44 magnetic insulators of 3d metals HSE06 missed the measured gap by 0.7 eV on average.", "The remaining notes are on the crystal's structure and ground state.", "Without a U, the gap in r²SCAN+rVV10 of a compound with moments on an open d shell can be several times too narrow.", "r²SCAN+rVV10 can choose the wrong magnetic order, or give one to a crystal that really has none."], "caution": "Some of these results are doubtful; see the notes after them.", "structure": {"origin_choice": 2, "cell": {"a": 4.328, "c": 7.751}, "sites": [["K", "2c", 0.25, 0.25, 0.3547], ["Mn", "2a", 0.75, 0.25, 0], ["As", "2c", 0.25, 0.25, 0.8152]], "relaxed_in": "r²SCAN+rVV10", "starting_structure": "a calculated one from the Materials Project"}, "values": {"refractive_index_at_long_wavelengths": 2.7, "electronic_permittivity": 7.3, "refractive_index_at_589_nm": 3.27, "refractive_index_at_589_nm_by_polarisation": {"across c": 3.41, "along c": 2.96}, "birefringence_at_long_wavelengths": 0.218, "birefringence_at_589_nm": 0.444, "abbe_number": null, "onset_of_direct_absorption_at_1_per_μm_eV": 1.93, "onset_above_band_gap_eV": 0.06, "onset_of_direct_absorption_at_10_per_μm_eV": 2.49, "direct_absorption_at_589_nm_per_μm": 3.7, "efficiency_of_an_ideal_solar_cell_0.5_μm_thick_by_direct_absorption_percent": 23.5}, "ground_state": {"method": "r²SCAN+rVV10", "program": "dft", "energy_above_hull_meV_per_atom": 0, "magnetic_order": "antiferromagnetic"}, "notes_on_the_results": {"notes": ["Every transition is moved up by 0.54 eV, which makes the least direct gap 1.87 eV, as in HSE06. That is also its band gap.", "The transition across r²SCAN+rVV10's least direct gap is allowed: its Kane energy 2|p|²/m is 2.39 eV, as a mean over polarisations (3.6 across c and 0.00 along c). That is summed over the 4 transitions within about 0.03 eV of the lowest.", "Some polarisation reaches 1 per μm at 1.91 eV, and at 2.21 eV all of them do, a spread of 0.30 eV. By axis, it is first reached at 1.91 eV across c and 2.21 eV along c.", "Up to 9 eV, the mean ε₂, smoothed, has peaks of 9.8 at 3.2 eV, 7.8 at 4.9 eV and 6.5 at 6.5 eV.", "Light of 589 nm lies above the direct gap, so the index there is the real part of a complex one, which we haven't tested and which can change fast with the wavelength. The mean index rises by 0.5738 from 656 to 486 nm, for an Abbe number of 3.9, which doesn't count, since the crystal absorbs at or near those wavelengths.", "Sunlight (AM1.5G) offers 17.7 mA/cm² above the band gap of 1.87 eV, of which a film 500 nm thick on a mirror, with no reflection at its front, absorbs 16.3. With only the radiative loss of a perfect absorber with that gap, a film's efficiency would be 23.5%."]}, "run_times": {"this_property": ["HSE06 single point with band energies (12 atoms, 36 k-points, bands at 4 k-points, spin-polarised): 38 s on 16 vCPUs (AMD EPYC).", "r²SCAN+rVV10 single point with independent-particle optics, 2 runs (12 atoms, 144 k-points, spin-polarised): 18 s (1 k-point for the optics, 39 empty bands) and 5.1 min (74 empty bands) on 16 vCPUs (AMD EPYC).", "Together these used 97 vCPU-minutes."]}}